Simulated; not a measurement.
{"formula": "Bi2CuS3", "space_group": "P-1", "property": "electric field gradients and quadrupole couplings", "method": {"name": "r²SCAN+rVV10", "program": "dft", "known_error": "In our tests on 74 crystals, 83 quadrupole couplings of various elements lay typically 10% from the measured ones, and within 25% four times in five, though small ones can be far off."}, "notes": ["The gradients are for atoms at rest. Vzz is the tensor's principal value of largest size. A coupling is the size of eQVzz/h, for the isotope's tabulated quadrupole moment Q (Stone, IAEA, INDC(NDS)-0833, 2021, and for Bi arXiv:2503.19488). A site's number counts its element's sites in the structure's order. The gradients are calculated with harder PAW data than usual, which can change the gradients at elements other than Bi by about a tenth.", "Spin–orbit coupling is left out, which can move the gradients at and beside Bi. In our tests it moved some heavy elements' by next to nothing, and Bi's in Bi₂Se₃ by over half.", "The remaining notes are on the crystal's structure and ground state.", "The ground state's band edges weren't searched for again with spin–orbit coupling, so its gap with that may be too wide. The ground state's two gaps alone don't show whether spin–orbit coupling has inverted the bands.", "r²SCAN+rVV10 puts Cu's and Ag's filled d levels too high, so such a compound's gap is typically 0.6 to 1.1 eV too narrow, and can close."], "caution": "Some of these results are doubtful; see the notes after them.", "structure": {"cell": {"a": 6.75, "b": 7.409, "c": 13.277, "alpha": 91.19, "beta": 85.68, "gamma": 63.19}, "sites": [["Bi", "2i", 0.0912, 0.215, 0.4233], ["Bi", "2i", 0.0567, 0.0388, 0.8323], ["Bi", "2i", 0.2996, 0.4082, 0.9242], ["Bi", "2i", 0.3502, 0.4212, 0.3163], ["Cu", "2i", 0.2426, 0.2022, 0.6138], ["Cu", "2i", 0.3379, 0.124, 0.1438], ["S", "2i", 0.0697, 0.2322, 0.0256], ["S", "2i", 0.0673, 0.371, 0.7692], ["S", "2i", 0.2623, 0.8968, 0.6411], ["S", "2i", 0.2791, 0.4448, 0.534], ["S", "2i", 0.3376, 0.8754, 0.2311], ["S", "2i", 0.4858, 0.6912, 0.8912]], "relaxed_in": "r²SCAN+rVV10", "starting_structure": "a calculated one from the Alexandria database"}, "values": {"sites": {"Bi1": {"Vzz_1e21_V_per_m2": -92.5, "asymmetry": 0.19, "Vzz_axis": "at 86° to its shortest bond (to S)", "isotope": "209Bi", "quadrupole_coupling_size_MHz": 944, "highest_NQR_line_MHz": 157}, "Bi2": {"Vzz_1e21_V_per_m2": -18.3, "asymmetry": 0.74, "Vzz_axis": "at 59° to its shortest bond (to S)", "isotope": "209Bi", "quadrupole_coupling_size_MHz": 187, "highest_NQR_line_MHz": 29.7}, "Bi3": {"Vzz_1e21_V_per_m2": -8.13, "asymmetry": 0.83, "Vzz_axis": "at 41° to its shortest bond (to S)", "isotope": "209Bi", "quadrupole_coupling_size_MHz": 82.9, "highest_NQR_line_MHz": 13.0}, "Bi4": {"Vzz_1e21_V_per_m2": -90.1, "asymmetry": 0.12, "Vzz_axis": "at 83° to its shortest bond (to S)", "isotope": "209Bi", "quadrupole_coupling_size_MHz": 920, "highest_NQR_line_MHz": 153}, "Cu1": {"Vzz_1e21_V_per_m2": 8.19, "asymmetry": 0.05, "isotope": "63Cu", "quadrupole_coupling_size_MHz": 43.6, "highest_NQR_line_MHz": 21.8}, "Cu2": {"Vzz_1e21_V_per_m2": 9.05, "asymmetry": 0.48, "isotope": "63Cu", "quadrupole_coupling_size_MHz": 48.1, "highest_NQR_line_MHz": 25.0}, "S1": {"Vzz_1e21_V_per_m2": -3.51, "asymmetry": 0.44, "isotope": "33S", "quadrupole_coupling_size_MHz": 5.89, "highest_NQR_line_MHz": 3.04}, "S2": {"Vzz_1e21_V_per_m2": -7.5, "asymmetry": 0.14, "isotope": "33S", "quadrupole_coupling_size_MHz": 12.6, "highest_NQR_line_MHz": 6.32}, "S3": {"Vzz_1e21_V_per_m2": -4.04, "asymmetry": 0.61, "isotope": "33S", "quadrupole_coupling_size_MHz": 6.78, "highest_NQR_line_MHz": 3.59}, "S4": {"Vzz_1e21_V_per_m2": 6.58, "asymmetry": 0.54, "isotope": "33S", "quadrupole_coupling_size_MHz": 11.0, "highest_NQR_line_MHz": 5.78}, "S5": {"Vzz_1e21_V_per_m2": 4.08, "asymmetry": 0.35, "isotope": "33S", "quadrupole_coupling_size_MHz": 6.85, "highest_NQR_line_MHz": 3.49}, "S6": {"Vzz_1e21_V_per_m2": -5.73, "asymmetry": 0.67, "isotope": "33S", "quadrupole_coupling_size_MHz": 9.61, "highest_NQR_line_MHz": 5.15}}}, "ground_state": {"method": "r²SCAN+rVV10", "program": "dft", "energy_above_hull_meV_per_atom": 127, "magnetic_order": "none"}, "notes_on_the_results": {"notes": ["By Löwdin's projections, Bi1's p orbital along the axis of Vzz holds 1.11 electrons, and the two across it 0.75 each on average; Bi2's p orbital along the axis of Vzz holds 0.78 electrons, and the two across it 0.72 each on average; Bi4's p orbital along the axis of Vzz holds 1.07 electrons, and the two across it 0.71 each on average. These counts move charge from anions to cations, so they compare only between sites with like neighbours, and to about 0.03 electron. In our tests such counts followed large changes of a gradient, but not always those of about 10%.", "Where the asymmetry is near 1, Vzz's sign and axis say little."]}, "run_times": {"this_property": ["r²SCAN+rVV10 single point with electric field gradients (24 atoms, 80 k-points, 800 eV cutoff): 83 s on 16 vCPUs (AMD EPYC).", "r²SCAN+rVV10 single point (24 atoms, 80 k-points): 31 s on 16 vCPUs (AMD EPYC).", "Together these used 30 vCPU-minutes."]}}